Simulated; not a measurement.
{"formula": "BaAu", "space_group": "Pnma", "property": "surface energy and work function", "of": {"face": "(1 0 1)", "termination": "Ba, with BaAu at 1.42 Å beneath it as cut"}, "method": {"name": "r²SCAN on a slab", "program": "dft", "known_error": "In our r²SCAN tests, work functions were 0.2 eV too low on average and up to 0.7 (37 faces of 16 crystals), and five elements' mean surface energies within 21% of measurement; compounds' are untested."}, "notes": ["The surface stress is rough: in our test on one face of a metal, it went from 0.8 to 1.9 N/m with the mesh and the thickness.", "The cut breaks 15.2 Ba–Au (3.42 to 3.44 Å) bonds per nm², for the two new faces together.", "The slab is bare and stoichiometric. A learned potential (PET-OMat) chose its cut and starting positions, from which r²SCAN relaxed it. A reconstruction may have been missed, and no other thickness was tried.", "The values leave out spin–orbit coupling."], "structure": {"cell": {"a": 8.364, "b": 5.002, "c": 6.403}, "sites": [["Ba", "4c", 0.1857, 0.25, 0.14], ["Au", "4c", 0.0381, 0.25, 0.6378]], "relaxed_in": "r²SCAN", "starting_structure": "a measured one from the Crystallography Open Database", "slab": {"atoms": 24, "thickness_A": 15.3, "surface_cell": {"a": 5.0, "b": 10.53, "gamma": 90.0}}}, "values": {"surface_energy_J_per_m2": 0.5, "work_function_eV": 2.21, "tensile_surface_stress_averaged_over_directions_N_per_m": 0.9, "outer_atoms_move_out_from_slab_middle_A": {"Ba": -0.14}}, "ground_state": {"method": "r²SCAN", "program": "dft", "energy_above_hull_meV_per_atom": 0, "magnetic_order": "none"}, "run_times": {"this_property": ["The learned potential PET-OMat, first guess at the structure, which DFT may not use (8 atoms): 14 s on 4 vCPUs (AMD EPYC).", "The learned potential PET-OMat, screening and relaxations of candidate slabs, 3 runs (at most 112 atoms): from 28 s (1 face) to 2.0 min (13 faces) on 16 vCPUs (AMD EPYC), summing to 3.0 min.", "r²SCAN relaxation in a fixed cell, 4 runs (cell with vacuum): from 27 s (16 atoms, 48 k-points, 3 steps) to 52 s (16 atoms, 48 k-points, 4 steps) on 16 vCPUs (AMD EPYC), summing to 2.6 min.", "r²SCAN single point, 7 runs: from 15 s (8 atoms, 847 k-points) to 52 s (16 atoms, 99 k-points, cell with vacuum) on 16 vCPUs (AMD EPYC), summing to 3.2 min.", "Together these used 2.4 vCPU-hours.", "These runs were for 4 cuts of its faces together."]}}